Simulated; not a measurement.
{"formula": "ScRuSn4", "space_group": "I4/mcm", "property": "electric field gradients and quadrupole couplings", "method": {"name": "r²SCAN", "program": "dft", "known_error": "In our tests on 74 crystals, 83 quadrupole couplings of various elements lay typically 10% from the measured ones, and within 25% four times in five, though small ones can be far off."}, "notes": ["The gradients are for atoms at rest. Vzz is the tensor's principal value of largest size. A coupling is the size of eQVzz/h, for the isotope's tabulated quadrupole moment Q (Stone, IAEA, INDC(NDS)-0833, 2021).", "Spin–orbit coupling is left out, which can move the gradients at and beside Sn. In our tests it moved some heavy elements' by next to nothing, and Bi's in Bi₂Se₃ by over half."], "caution": "Some of these results are doubtful; see the notes after them.", "structure": {"cell": {"a": 6.674, "c": 11.968}, "sites": [["Sc", "4c", 0, 0, 0], ["Ru", "4a", 0, 0, 0.25], ["Sn", "16l", 0.1568, 0.6568, 0.1436]], "relaxed_in": "r²SCAN", "starting_structure": "a calculated one from the Alexandria database"}, "values": {"sites": {"Sc": {"Vzz_1e21_V_per_m2": -4.97, "asymmetry": 0.0, "Vzz_axis": "along c (towards a neighbouring Ru)", "isotope": "45Sc", "quadrupole_coupling_size_MHz": 26.4, "highest_NQR_line_MHz": 5.66}, "Ru": {"Vzz_1e21_V_per_m2": -1.63, "asymmetry": 0.0, "isotope": "101Ru", "quadrupole_coupling_size_MHz": 18.1, "highest_NQR_line_MHz": 5.43}, "Sn": {"Vzz_1e21_V_per_m2": -10.9, "asymmetry": 0.25}}}, "ground_state": {"method": "r²SCAN", "program": "dft", "energy_above_hull_meV_per_atom": 33, "magnetic_order": "none"}, "notes_on_the_results": {"notes": ["At Ru and Sn, a coarser mesh of k-points may change the gradient by up to a quarter, or by 0.04 × 10²¹ V/m² where it is small."]}, "run_times": {"this_property": ["r²SCAN single point with electric field gradients (12 atoms, 800 k-points): 11 s on 16 vCPUs (AMD EPYC).", "r²SCAN single point with electric field gradients (12 atoms, 432 k-points): 25 s on 4 vCPUs (AMD EPYC).", "Together these used 4.6 vCPU-minutes."]}}